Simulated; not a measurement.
{"formula": "Ba2Mg4ZnGa3", "space_group": "P-4m2", "property": "electric field gradients and quadrupole couplings", "method": {"name": "r²SCAN", "program": "dft", "known_error": "In our tests on 74 crystals, 83 quadrupole couplings of various elements lay typically 10% from the measured ones, and within 25% four times in five, though small ones can be far off."}, "notes": ["The gradients are for atoms at rest. Vzz is the tensor's principal value of largest size. A coupling is the size of eQVzz/h, for the isotope's tabulated quadrupole moment Q (Stone, IAEA, INDC(NDS)-0833, 2021). A site's number counts its element's sites in the structure's order."], "caution": "Some of these results are doubtful; see the notes after them.", "values": {"sites": {"Ba": {"Vzz_1e21_V_per_m2": 3.46, "asymmetry": 0.21, "isotope": "137Ba", "quadrupole_coupling_size_MHz": 19.8, "highest_NQR_line_MHz": 9.96}, "Mg1": {"Vzz_1e21_V_per_m2": 0.13, "asymmetry": 0.0, "isotope": "25Mg", "quadrupole_coupling_size_MHz": 0.611, "highest_NQR_line_MHz": 0.183}, "Mg2": {"Vzz_1e21_V_per_m2": 0.31, "asymmetry": 0.0, "isotope": "25Mg", "quadrupole_coupling_size_MHz": 1.51, "highest_NQR_line_MHz": 0.453}, "Mg3": {"Vzz_1e21_V_per_m2": 0.48, "asymmetry": 0.64, "isotope": "25Mg", "quadrupole_coupling_size_MHz": 2.3, "highest_NQR_line_MHz": 0.646}, "Zn": {"Vzz_1e21_V_per_m2": null}, "Ga1": {"Vzz_1e21_V_per_m2": -5.22, "asymmetry": 0.0, "Vzz_axis": "along c", "isotope": "69Ga", "quadrupole_coupling_size_MHz": 21.6, "highest_NQR_line_MHz": 10.8}, "Ga2": {"Vzz_1e21_V_per_m2": 1.65, "asymmetry": 0.16, "Vzz_axis": "along c (towards a neighbouring Mg)", "isotope": "69Ga", "quadrupole_coupling_size_MHz": 6.81, "highest_NQR_line_MHz": 3.42}}}, "structure": {"cell": {"a": 4.809, "c": 11.322}, "sites": [["Ba", "2g", 0, 0.5, 0.2542], ["Mg", "1a", 0, 0, 0], ["Mg", "1b", 0.5, 0.5, 0], ["Mg", "2g", 0, 0.5, 0.6211], ["Zn", "1c", 0.5, 0.5, 0.5], ["Ga", "1d", 0, 0, 0.5], ["Ga", "2g", 0, 0.5, 0.8667]], "relaxed_in": "r²SCAN", "starting_structure": "a calculated one from the Alexandria database"}, "ground_state": {"method": "r²SCAN", "program": "dft", "energy_above_hull_meV_per_atom": 74, "magnetic_order": "none"}, "notes_on_the_results": {"notes": ["In 10²¹ V/m², Vzz comes out as +0.19 (asymmetry 0.00) at Zn. That isn't given as a value, since it changes much with the k-points.", "By Löwdin's projections, Ga1's p orbital along the axis of Vzz holds 1.03 electrons, and the two across it 1.03 each on average; Ga2's p orbital along the axis of Vzz holds 1.04 electrons, and the two across it 1.04 each on average. These counts move charge from anions to cations, so they compare only between sites with like neighbours, and to about 0.03 electron. In our tests an imbalance of under 0.2 electron followed the gradient poorly.", "At Ba, Mg1, Mg2 and Mg3, a coarser mesh of k-points may change the gradient by up to a quarter, or by 0.04 × 10²¹ V/m² where it is small."]}, "run_times": {"this_property": ["r²SCAN single point with electric field gradients, 2 runs (10 atoms): 13 s (726 k-points) and 23 s (1,440 k-points) on 16 vCPUs (AMD EPYC).", "r²SCAN single point (10 atoms, 300 k-points): 32 s on 4 vCPUs (AMD EPYC).", "Together these used 12 vCPU-minutes."]}}